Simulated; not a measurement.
{"material": "amorphous In₆₉Sn₂₁Zn₁₀ oxide", "nominal_atomic_percent": {"In": 27.01, "O": 60.86, "Sn": 8.22, "Zn": 3.91}, "how_its_cells_were_made": "The learned potential PET-MAD-S 1.6 cooled 6 melts of about 99 atoms (starting temperature 3300 to 4000 K) at 73 to 250 K/ps, with its pressure corrected to DFT's, to 45% of their starting temperature, and then to 300 K in a few ps. VASP, in r²SCAN+rVV10 without spin, then relaxed each glass's atoms and volume at 0 K. Springs kept the hot anions from pairing. So fast a quench leaves more disorder than a real glass has, and the composition may really crystallise or unmix.", "cell": "Number 1 of 6. One cell's values scatter about the glass's.", "atoms_in_the_cell": {"In": 26, "O": 59, "Sn": 8, "Zn": 4}, "structure": {"method": "A learned potential's quench, last relaxed in r²SCAN+rVV10 by our DFT code.", "cubic_cell_side_angstrom": 10.876, "positions_angstrom": {"In": [[9.21, 7.65, 3.94], [6.99, 1.75, 7.53], [3.84, 9.33, 4.81], [9.16, 1.77, 2.34], [4.69, 8.91, 1.15], [9.78, 4.85, 5.8], [2.62, 8.43, 8.38], [5.98, 7.78, 9.45], [3.79, 3.35, 2.93], [6.2, 5.61, 6.51], [1.25, 2.69, 7.19], [0.92, 9.84, 5.92], [7.3, 4.55, 9.37], [6.62, 0.03, 3.25], [8.49, 9.08, 1.2], [1.33, 5.81, 3.12], [6.91, 9.17, 5.99], [3.28, 5.75, 9.93], [6.26, 1.54, 0.41], [9.32, 2.33, 9.74], [0.29, 7.94, 0.16], [0.42, 10.63, 9.06], [6.92, 3.67, 3.78], [9.4, 1.24, 5.52], [1.3, 2.03, 4.07], [9.17, 7.96, 7.88]], "O": [[4.54, 8.27, 3.11], [10.85, 8.9, 4.32], [8.03, 0.18, 6.53], [3.48, 6.58, 8.04], [8.5, 7.89, 5.87], [7.79, 0.44, 1.47], [8.64, 3.84, 2.55], [2.63, 6.87, 4.67], [5.91, 3.62, 7.37], [0.99, 4.9, 6.98], [9.44, 4.91, 10.13], [2.7, 9.74, 1.44], [7.81, 1.68, 4.02], [6.82, 6.27, 8.36], [4.35, 1.37, 10.27], [4.38, 9.21, 9.4], [7.84, 9.13, 3.23], [1.38, 7.54, 1.96], [5.01, 0.2, 1.7], [10.53, 0.88, 3.7], [1.98, 3.96, 3.83], [0.37, 0.7, 7.08], [5.12, 2.64, 4.4], [9.44, 0.32, 9.51], [2.79, 3.97, 10.84], [9.33, 8.35, 10.0], [3.14, 3.39, 7.85], [10.58, 2.92, 5.58], [5.0, 1.1, 7.14], [1.62, 1.21, 10.32], [0.42, 3.26, 9.18], [9.51, 5.94, 7.61], [2.32, 2.03, 1.98], [2.14, 10.45, 4.1], [5.59, 3.23, 1.79], [1.22, 6.43, 9.79], [6.65, 8.97, 0.2], [1.6, 9.24, 9.96], [7.32, 5.75, 0.46], [5.61, 10.36, 4.93], [10.37, 5.94, 4.17], [9.41, 7.15, 1.78], [7.2, 8.92, 8.09], [6.22, 5.66, 3.13], [5.17, 4.57, 10.1], [4.65, 6.97, 0.19], [5.5, 7.45, 5.6], [10.3, 2.17, 0.73], [0.34, 4.74, 1.41], [10.56, 9.72, 1.34], [7.73, 4.72, 5.39], [6.65, 0.69, 9.34], [4.34, 4.95, 5.56], [0.22, 8.83, 7.63], [8.53, 3.12, 7.99], [7.6, 2.98, 10.72], [2.58, 1.97, 5.67], [3.76, 5.41, 2.33], [2.85, 9.42, 6.61]], "Sn": [[4.33, 2.82, 6.28], [0.03, 5.21, 8.78], [1.09, 9.39, 2.72], [5.55, 5.24, 1.18], [1.11, 3.08, 0.4], [9.17, 5.22, 1.23], [4.54, 6.45, 4.01], [3.06, 0.63, 0.71]], "Zn": [[4.85, 0.04, 8.72], [7.9, 10.12, 9.45], [4.03, 3.08, 9.48], [2.67, 5.77, 6.38]]}}, "density": {"method": "The volume that VASP's r²SCAN+rVV10 gave after the learned potential's quench.", "known_error": "It was 4% from the measured density (root mean square) in 45 oxide glasses and dense films.", "g_per_cm3": 6.64}, "thermal_conductivity": {"method": "Calculated by the harmonic theory of Allen and Feldman, in r²SCAN+rVV10 without spin, by our plane-wave PAW DFT code. That relaxed the cell's atoms again at its volume, to 0.003 eV/Å, and found its force constants by perturbation theory, at 500 eV and Γ. They were interpolated to 4×4×4 wavevectors, with the long-ranged forces of the Born charges. A mode's diffusivity sums its couplings to the others by the heat flux, and we gave that sum's delta function a Gaussian's standard deviation of 1 meV, which is four spacings of the lower half of the modes. The modes have Bose–Einstein statistics, and the structure is frozen at every temperature. Anharmonicity, the long free paths of sound waves, any electrons' heat and a film's interfaces are left out.", "known_error": "It usually reads low, and it failed its check on films. For about 55 bulk oxide glasses at room temperature, it gave a median 0.8 of the measured value, and 0.65 to 1.1 for eight in ten. About a quarter of those were measured as diffusivities, which we multiplied by our own heat capacities. For 19 oxide and nitride films the median was 0.8 too, but that range was 0.5 to 1.6, and it predicted the changes between one laboratory's films no better than assuming none. In–Zn and In–Ga–Zn oxides read 0.45 to 0.75, and no oxide of Hf or Zr could be checked. Other temperatures are nearly unchecked, and the cold values can be much lower still, as Si₃N₄'s was at 100 K.", "at_300_k_w_per_m_k": 0.737, "along_x_y_and_z_at_300_k_w_per_m_k": [0.804, 0.675, 0.734], "by_temperature_w_per_m_k": {"100 K": 0.431, "150 K": 0.555, "200 K": 0.64, "250 K": 0.698, "300 K": 0.737, "400 K": 0.785, "500 K": 0.811, "600 K": 0.826}}, "dielectric_response": {"method": "Perturbation theory in r²SCAN+rVV10 by our DFT code, on a shifted 2×2×2 mesh, with the ions' part from the harmonic modes at Γ. One soft mode can dominate that part in a cell.", "known_error": "These weren't themselves checked against measurements. In 356 oxide cells both constants were a median 2% above those of a method in VASP, whose static constant erred by about 25% against measured oxides. That one was 1.6 to 1.8 times too high for five of nine films with much La or Zr, and only 0.4 to 0.6 of the four highest measured constants, those of Nb₂O₅, SrTa₂O₆, LaLuO₃ and a bismuth borate.", "electronic_dielectric_constant": 4.49, "static_dielectric_constant": 15.9, "mean_born_charges_e": {"In": 3.25, "O": -2.11, "Sn": 3.94, "Zn": 2.15}}, "notes_on_the_results": {"remarks": ["1 of the 6 melts showed Bragg peaks at first, and ended amorphous only when cooled again, faster."]}, "run_times": ["r²SCAN+rVV10 relaxation, perturbation theory with a field and Allen–Feldman sums in our DFT code (97 atoms): 672 s on 16 vCPUs (AMD EPYC)."]}